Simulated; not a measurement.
{"formula": "ScCoGa3", "space_group": "Pm-3m", "property": "optical response and colour of a metal", "method": {"name": "r²SCAN", "program": "dft", "known_error": "In our tests on 21 metals, its reflectance near 633 nm missed the measured one by 4 percentage points in the median, but by 19 to 28 in copper, TiN and AuAl₂, and in an earlier test by 38 in VN."}, "notes": ["The spectrum is that of independent particles, without local fields or spin–orbit coupling. The free electrons' damping isn't calculated, but taken as 0.1 eV. The transitions between bands are smeared by 0.1 eV, and their lifetimes, which would smooth peaks and dips, are left out.", "A reflectance is a flat surface's at normal incidence, and the colour is that of its mirror reflection in daylight. They and ε are means over polarisations. The film is free-standing and has that mean ε, and the sunlight is AM1.5G. The sphere is far smaller than the wavelength, and a value for a range is a mean over photon energy.", "These are the figures of the magnetic order that is given, and can change much with that order. The plasma energy and colour can be far off if the moments are false. Its magnetic order, with its orbitals, has less symmetry than the structure, and so adds to any difference between polarisations. Domains, or warmth, would average that part out.", "The lowest plasmon is taken as the first energy at which ε₁ rises through zero with an ε₂ under 2, or under 5 if that zero is sharp. The strongest peak of energy loss can lie far higher. Over 8 eV ε₁ often grazes zero, so the plasmon can be many eV wide, and another zero could have counted. Its energy hasn't been tested against measurement.", "The remaining notes are on the crystal's structure and ground state.", "r²SCAN puts the magnetic metals Cr, Fe and Co too low in energy beside many of their compounds, so one that has been made can seem unstable, most of all where that element is among its competing phases."], "caution": "The crystal's structure or ground state is in some doubt; see the notes after the results.", "values": {"unscreened_plasma_energy_of_free_electrons_eV": 2.61, "lowest_plasmon_eV": 15.21, "interband_onset_eV": null, "reflectance_percent": {"450 nm": 52, "550 nm": 51, "633 nm": 51, "650 nm": 51}, "permittivity_at_633_nm": {"ε1": 6.4, "ε2": 21}, "interband_ε2": {"0.5 eV": 56, "0.75 eV": 38, "1 eV": 31, "1.25 eV": 30, "1.5 eV": 28, "2 eV": 22, "3 eV": 21, "5 eV": 9.8}, "colour_CIELAB": {"L*": 77, "a*": 1, "b*": -1, "C*": 1}, "sunlight_absorbed_by_an_opaque_piece_percent": 45, "daylight_through_a_10_nm_film_percent": 21, "width_of_hyperbolic_range_eV": null, "absorption_of_a_small_sphere_in_water_um2_per_um3": {"400 to 700 nm": 11, "700 to 1350 nm": 4.4}, "mean_interband_ε2_from_800_to_2500_nm": 35}, "structure": {"cell": {"a": 6.088}, "sites": [["Sc", "3c", 0, 0.5, 0.5], ["Co", "3d", 0.5, 0, 0], ["Ga", "1b", 0.5, 0.5, 0.5], ["Ga", "8g", 0.2149, 0.2149, 0.2149]], "relaxed_in": "r²SCAN", "starting_structure": "a calculated one, made by putting other elements into a structure from the Materials Project or the Crystallography Open Database and relaxing it with the learned potential PET-OMat"}, "ground_state": {"method": "r²SCAN", "program": "dft", "energy_above_hull_meV_per_atom": 19, "magnetic_order": "ferrimagnetic"}, "notes_on_the_results": {"notes": ["The mean ε₁ first rises through zero at 0.64 eV, but with an ε₂ of 47 that is too damped to count as a plasmon. The lowest zero that is sharp, or has little loss, is the plasmon at 15.21 eV.", "The mean ε₂ of the transitions between bands is already over 1 at 0.3 eV, the lowest energy that is looked at, so no onset is given. A clear window, in which it stays under 1 just above the plasmon, is looked for only where the plasmon lies under 5 eV.", "The absorption of a small sphere of it in water has no strong, clear peak between 0.5 and 5 eV, but rises to 54 μm² per μm³ by 5 eV. The sphere's plasmon needs ε₁ near −3.5 and a small ε₂.", "From 0.41 eV to 0.70 eV, ε₁ is negative for one polarisation and positive for another, and that is the widest of several such stretches. But to count as hyperbolic it has to be larger in size than ε₂ in both, and no such range is 0.05 eV wide. Within that stretch it comes nearest at 0.57 eV, where ε is −8.9 + 51i along a and 9.0 + 57i along c.", "The order of its spins splits polarisations that the structure makes alike, so its contrast between polarisations and any hyperbolic range may owe something to that order, and aren't given as values.", "The remaining notes are on the crystal's structure and ground state.", "DFT often gives a metal weak moments that the real one lacks, so this one's may not be real.", "In its magnetic order, a distortion strains the crystal by up to 0.4%, which is averaged out in the structure that is given."]}, "run_times": {"this_property": ["r²SCAN single point with independent-particle optics (15 atoms, 392 k-points, 196-point k-mesh for the optics, 201 bands, k·p interpolation between the k-points, spin-polarised): 88 s on 16 vCPUs (AMD EPYC)."]}}